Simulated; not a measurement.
{"defect": "a dangling bond on O, backed by two Hf", "passivant": "Cl in place of the O", "place": "1.1 Å into the amorphous HfO₂ from interface 1, monolayer WSe₂ under amorphous HfO₂", "stack": "amorphous HfO₂ on monolayer WSe₂", "series": ["one dangling bond's passivants (at H206, a dangling bond on O, backed by two Hf) in a stack of amorphous HfO₂ on monolayer WSe₂, by the passivant", "Cl in place of the O on the dangling bonds in a stack of amorphous HfO₂ on monolayer WSe₂"], "model": "The clean cell has 210 atoms and is 13.2 × 11.4 Å in the plane. It repeats 6 Å of monolayer WSe₂ and 14 Å of amorphous HfO₂, with no vacuum. The periodic stack alternates unstrained monolayer WSe₂ with amorphous HfO₂, whose outermost O atoms are 12 Å apart, across van der Waals gaps. Two Se atoms have weak bonds, of 3.2 and 3.3 Å, to exposed Hf. The oxide's faces have 2.7 hydroxyl groups per nm². The oxide was melted and quenched alone, between flat walls, on the learned potential NEP89, and then annealed on the learned potential PET-MAD, while a restraint kept the film from polarising along the normal. This one was chosen from 8 that r²SCAN+rVV10 relaxed, by their energies, gaps, built-in fields and odd coordinations. r²SCAN+rVV10 aged it by keeping whichever of 126 local disturbances lowered it, and relaxed its atoms and its period. It is one model of many possible local structures.", "method": "Plane-wave PAW DFT in our DFT code, with waves that fade out about a cutoff of 510 eV and end at 561, the one k-point (¼, ¼, ¼) and 0.01 eV of Gaussian smearing. The meta-GGA r²SCAN and the screened hybrid HSE06 each relaxed all the atoms, at a fixed lattice. In this stack r²SCAN has rVV10 and HSE06 has D3(BJ), and the others have no dispersion. In the model that corrects for periodic images, the sheet has its bulk crystal's permittivities over one layer's spacing, and a further 0.6 Å of vacuum, with smoothed edges, parts it from the insulator on each side. That width was fitted to the far atoms' potentials in 58 charged states of such stacks with glasses, and in five with h-BN. The learned potential PET-MAD, which knows no charge, relaxed 9 starts of the bare defect and 11 with the passivant, and proposed their forms. Rough neutral single points, and then the relaxed states' orbitals, suggested which charges could be stable with the Fermi level between about -1.6 and 3.2 eV on HSE06's scale below. No charge past ±4 was tried, nor past ±2 in a cell that differs from the clean one only by an O atom or an added H. r²SCAN relaxed the likeliest forms, and any that were built by rule, with the charge 0 or −1 when bare and 0 with the passivant. For the bare neutral, HSE06 also had three starts with the O pushed 0.45 Å aside. HSE06 relaxed the lowest of them, and further starts. Each charge's lowest state was then solved again with a free spin and a search for lower electronic states. A charge counts only if it stays at the defect, and its periodic images are removed by this study's own solution of Komsa and Pasquarello's model for layered dielectrics. The single points are only of the charges that HSE06 holds. So small a cell can't show a shallow level. A layer's band edges are calculated apart, in the same functional on a k-mesh, and lined up by the potential at its inner atoms. They are the bulk material's, and lack a thin layer's confinement, though a monolayer's are those of the lone sheet. A crystal's have r²SCAN's shift from spin–orbit coupling, which nothing else has, and a glass's lie in the tails of its bands. No energy has vibrations or temperature.", "known_errors": "Against 10 measured activation energies of H₂'s reaction with dangling bonds and of the H's loss, with zero-point terms, HSE06 was 0.35 eV off on average (16% of their size). That missed our marks, but beat predicting no change between like cases. The others' mean misses were: HISS 0.36 eV (17%), r²SCAN 0.39 eV (18%). At the Si and Ge of a channel, its barriers counted from H₂ in the gas were on average 0.33 eV too low (21%), and its energies to free an H atom 0.48 eV too high (18%). Some of the measured barriers count from H₂ dissolved in the oxide, which could move that first error by 0.1 eV (6%) either way. Those are all in Si, SiGe, SiC or SiO₂, and no other material's, passivant's or step's energy was checked. r²SCAN's anharmonic X–H stretches were on average 2.6% from 12 measured ones, some of them on free surfaces. That failed our check, as it did no better between like cases than predicting no change. Against 10 measured levels of dangling bonds at Si and SiC under SiO₂, HSE06 was 0.58 eV off on average (28% of the gap). That failed our check, as it did no better between like cases than predicting no change. On Si its +1/0 levels were on average 0.31 eV too low (28%), and its 0/−1 levels 0.13 eV too high (12%). On SiC those of a C adatom over a second-layer C, which may not be the measured centre, were 2.01 eV too high (62%). Against 46 measured levels of main-group defects in bulk crystals, placed in the middle of such stacks' channels, HSE06 gave a value for 43, and was 0.13 eV off on average (7% of the gap). That missed our marks, but beat predicting no change between like cases. Against 24 measured levels of transition metals placed likewise, HSE06 was 0.18 eV off on average (13% of the gap). That passed our check. Against 9 measured levels in insulators, which are less surely assigned, HSE06 gave a value for 7, and was 0.54 eV off on average (8% of the insulator's calculated gap), mostly too low. That missed our marks, but beat predicting no change between like cases. Against 36 measured valence offsets at insulators, HSE06 was 0.73 eV off on average (36% of their size), mostly too low. That missed our marks, but beat predicting no change between like cases. HSE06's isotropic hyperfine couplings were a median of 22% from 9 measured ones. That missed our marks, but beat predicting no change between like cases. A 4×4 k-mesh moved r²SCAN's formation energies of seven defects by up to 0.03 eV (about 1%) in a stack on Si that is 12 Å wide, and a Si vacancy's by 0.18 eV (about 5%) in one of 11 Å. The search for forms had one round unless the method says two, and it can miss a lower one, above all in a glass. After one round, a harder search put some charge over 0.1 eV lower in r²SCAN in 18 of 70 random defects, by 0.55 eV on average (19% of those formation energies) and up to 1.3. After two, a third round did so in 8 of 50 others, by 0.47 eV on average (23% of those formation energies) and up to 1.0. A state with fewer than two unpaired electrons had our DFT code's light search for lower electronic states, and its standard one lowered none of 180 such states. In 139 defects, VASP's r²SCAN levels on the same structures differed by 0.02 eV on average (0.8% of the first layer's HSE06 gap). In 73 cases drawn at random, a wider search from another seed found a passivated form over 0.1 eV lower in r²SCAN for 21, by up to 3.44 eV (74% of its binding energy). In 69 cases, VASP's r²SCAN binding energy on the same structures differed by 0.03 eV on average (0.5%).", "notes": ["Bare: None of the other charges that were tried gave HSE06 a deep level in that range. This cell can't show a shallow level.", "Bare: The defect may have further levels in its own layer's wider gap, since a charge whose orbital lies in the bands of monolayer WSe₂ can't be kept on it here.", "With the passivant: No other charge was run, as no form had an orbital at the defect that could take one in that range. This cell can't show a shallow level.", "With the passivant: The defect may have further levels in its own layer's wider gap, since a charge whose orbital lies in the bands of monolayer WSe₂ can't be kept on it here."], "conventions": "Edges, levels and orbitals count from each functional's own valence edge of monolayer WSe₂, where that layer comes nearest to the bare defect. A built-in field makes that edge vary with depth, which moves any energy that changes the charge. A binding energy is what it takes to remove the passivant, and a reaction energy is negative where passivation gives energy off. An energy at an edge or at mid-gap has the Fermi level there in monolayer WSe₂, and each defect in its lowest held charge. Atoms keep their numbers in the clean stack, added ones follow those, and z runs across the layers. Each near atom is at its periodic image nearest the defect, so a bond may cross the cell's edge. An IAO charge is an atom's charge in our DFT code's intrinsic atomic orbitals.", "band_edges_eV": {"HSE06": {"monolayer WSe₂": {"valence": 0.0, "conduction": 1.75}, "amorphous HfO₂": {"valence": -2.36, "conduction": 3.19}}, "HISS": {"monolayer WSe₂": {"valence": 0.0, "conduction": 1.82}, "amorphous HfO₂": {"valence": -2.9, "conduction": 3.46}}, "TASK": {"monolayer WSe₂": {"valence": 0.0, "conduction": 1.49}, "amorphous HfO₂": {"valence": -1.87, "conduction": 3.45}}, "r²SCAN": {"monolayer WSe₂": {"valence": 0.0, "conduction": 1.41}, "amorphous HfO₂": {"valence": -1.81, "conduction": 2.61}}}, "reaction_energy_at_mid-gap_eV": {"exchanging atoms with Cl₂ molecules and O₂ molecules": {"HSE06": 0.89, "HISS": 1.25, "r²SCAN": 1.23}}, "effect on the gap of monolayer WSe₂": {"bare, it has the charge −1 across the gap, as a fixed charge or an ionised acceptor; with the passivant, it is neutral across the gap": ["HSE06", "HISS", "r²SCAN"]}, "lowest_held_charges_as_the_Fermi_level_rises_through_that_gap": {"bare": {"HSE06": ["−1"], "HISS": ["−1"], "TASK": ["−1"], "r²SCAN": ["−1"]}, "passivated": {"HSE06": ["0"], "HISS": ["0"], "r²SCAN": ["0"]}}, "charge_transition_levels_eV": {"bare": "No deep level was found.", "passivated": "No deep level was found."}, "agreement_of_the_functionals": {"all_give_the_reaction_with_the_elements_one_sign": true, "all_give_one_effect_on_the_gap": true}, "bare_at_mid-gap_in_HSE06": [{"charge": "−1", "net_spin_moment_mu_B": 0, "atoms": [{"atom": "O165", "bonds_angstrom": {"Hf86": 1.919, "Hf63": 2.013}, "bond_angles_degrees": [109.9], "iao_charge": -0.74, "iao_charge_in_the_clean_stack": -0.78}, {"atom": "Hf86", "bonds_angstrom": {"O165": 1.919, "O106": 2.045, "O122": 2.071, "O194": 2.131, "O162": 2.219, "O140": 2.512}, "iao_charge": 1.53, "iao_charge_in_the_clean_stack": 1.58}, {"atom": "O175", "bonds_angstrom": {"Hf80": 2.014, "Hf81": 2.102, "Hf89": 2.221}, "bond_angles_degrees": [105.8, 120.1, 132.7], "iao_charge": -0.78, "iao_charge_in_the_clean_stack": -0.8}], "broken_bonds_angstrom": {"Hf86–O175": 2.93}, "largest_move_of_a_host_atom_angstrom": {"within 5 Å": 0.35, "beyond": 0.14}, "included_correction_for_periodic_images_eV": 0.06}], "passivated_in_HSE06": [{"charge": "0", "net_spin_moment_mu_B": 0, "atoms": [{"atom": "Cl211", "bonds_angstrom": {"Hf86": 2.473, "Hf63": 2.64}, "bond_angles_degrees": [91.8], "iao_charge": -0.31}, {"atom": "Hf80", "bonds_angstrom": {"O156": 1.982, "O167": 1.995, "O175": 2.045, "O143": 2.093, "O134": 2.205, "O163": 2.324}, "iao_charge": 1.55, "iao_charge_in_the_clean_stack": 1.56}, {"atom": "O194", "bonds_angstrom": {"Hf52": 2.053, "Hf86": 2.106, "Hf63": 2.212, "Hf64": 2.645}, "bond_angles_degrees": [83.7, 86.9, 103.3, 106.6, 116.5, 136.5], "iao_charge": -0.78, "iao_charge_in_the_clean_stack": -0.79}], "new_bonds_angstrom": {"Hf63–Cl211": 2.64, "Hf64–O194": 2.65, "Hf86–Cl211": 2.47}, "broken_bonds_angstrom": {"Hf80–O194": 3.11}, "largest_move_of_a_host_atom_angstrom": {"within 5 Å": 0.43, "beyond": 0.09}, "included_correction_for_periodic_images_eV": 0.0, "near_atoms_angstrom": {"Cl211": [0.0, 0.0, 0.0], "Hf86": [-0.36, 1.62, 1.83], "Hf63": [1.73, -1.37, 1.44], "H204": [2.63, 0.48, -0.35], "O143": [-0.12, -2.16, 1.9], "O194": [1.06, 0.32, 2.69], "O188": [2.87, 0.2, 0.54], "Se13": [-1.41, 0.45, -2.56], "O106": [-2.33, 1.71, 1.27], "Se24": [1.96, 0.45, -2.6], "O150": [2.13, -2.57, -0.09], "Se10": [0.29, -2.41, -2.51], "O122": [-0.58, 3.45, 0.87], "O175": [-1.45, 0.25, 3.3], "O162": [1.67, 2.66, 1.89], "O186": [-3.48, -0.91, 1.15], "Se27": [0.3, 3.28, -2.51], "Hf80": [-1.06, -1.71, 3.72], "Hf64": [3.37, 1.48, 2.12], "Hf52": [1.91, 0.06, 4.54], "O134": [-2.55, -3.1, 2.87], "O156": [0.42, -1.27, 4.96], "O163": [-0.21, -3.87, 3.79], "O167": [-2.56, -1.78, 5.03]}}], "run_times": ["r²SCAN relaxation in our DFT code, 5 runs (209 to 210 atoms): 117 to 642 s each on 16 vCPUs (AMD EPYC, Intel Xeon).", "search of the defect's forms with the learned potential PET-MAD, 2 runs (209 atoms): 135 to 151 s each on 16 vCPUs (AMD EPYC).", "r²SCAN single point with a search for lower states in our DFT code, 3 runs (209 to 210 atoms): 329 to 747 s each on 32 vCPUs (AMD EPYC, Intel Xeon).", "r²SCAN rough single points on the proposed forms in our DFT code, 3 runs (209 atoms): 62 to 175 s each on 16 vCPUs (AMD EPYC, Intel Xeon, Intel Xeon 6975P-C).", "HSE06 relaxation in our DFT code (210 atoms): 37 s on one H200.", "HSE06 single point with a search for lower states in our DFT code (210 atoms): 66 s on one H200.", "HSE06 relaxation in our DFT code, 3 runs (209 atoms): 862 to 3,931 s each on 32 vCPUs (Intel Xeon).", "HSE06 single point with a search for lower states in our DFT code, 2 runs (209 atoms): 1,952 to 4,576 s each on 32 vCPUs (AMD EPYC, Intel Xeon).", "HSE06 relaxation in our DFT code, 4 runs (209 atoms): 27 to 130 s each on one H100.", "HISS single point with a search for lower states in our DFT code (209 atoms): 3,509 s on 32 vCPUs (Intel Xeon).", "HISS single point with a search for lower states in our DFT code (210 atoms): 122 s on one H200.", "TASK single point with a search for lower states in our DFT code, 2 runs (209 to 210 atoms): 364 to 774 s each on 32 vCPUs (AMD EPYC, Intel Xeon).", "HISS single point with a search for lower states in our DFT code (209 atoms): 92 s on one H100."]}